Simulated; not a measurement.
{"formula": "GdCoRu", "space_group": "Imma", "property": "magnetic ground state among collinear orders", "method": {"name": "r²SCAN", "program": "dft", "known_error": "On metals of V to Ni other than oxides and halides in our tests, it told rightly whether a magnet has a net moment or is an antiferromagnet in 82 of 96, made strong magnets' net moments 14% too large on average, and gave moments to 13 of 22 that have no magnetic order. Its competing phases and elements may have used any of our builds. Put on one zero, their energies agreed within 0.13 meV per atom in nine of ten, but about one magnetic run in fifty ended in another state."}, "notes": ["The moments are spins alone, and a site's is that within a sphere whose radius is about 0.4 of its atom's shortest bond.", "The polarisation is averaged over about 0.1 eV.", "Moments that are too large can reverse the polarisation's sign, as they do in iron.", "In our tests r²SCAN made most magnetic metals' net moments too large, a few by over half. A weak moment can be several times too large, and even a large one may not be real."], "caution": "Some of these results are doubtful; see the notes after them.", "values": {"magnetic_order": "ferrimagnetic", "kind_of_order_is_decided_in_this_method": true, "net_moment_μB_per_formula_unit": 5.12, "magnetisation_T": 1.17, "site_moments_μB": {"Gd": 7.29, "Co": -1.83, "Ru": -0.92}, "spin_polarisation_at_fermi_level_percent": 45, "list_of_orders": [{"order": "the ground state's order (spins opposed in none of the Co–Ru pairs at 2.59 Å, none of the Co–Co pairs at 2.64 Å, none at 4.47 Å and all of the Co–Gd pairs at 2.97 Å)", "energy_meV_per_magnetic_atom": -93}, {"order": "spins opposed in all of the Co–Co pairs at 2.64 Å, all at 4.47 Å and half of the Co–Gd pairs at 2.97 Å (no moment on Ru)", "energy_meV_per_magnetic_atom": -45}, {"order": "spins opposed in half of the Co–Ru pairs at 2.59 Å, all of the Co–Co pairs at 2.64 Å, none at 4.47 Å and half of the Co–Gd pairs at 2.97 Å (0.2 μB on Ru)", "energy_meV_per_magnetic_atom": -14.2}, {"order": "parallel spins (0.5 μB on Ru)", "energy_meV_per_magnetic_atom": 0}]}, "structure": {"cell": {"a": 5.443, "b": 5.278, "c": 7.081}, "sites": [["Gd", "4e", 0, 0.25, 0.6249], ["Co", "4a", 0, 0, 0], ["Ru", "4c", 0.25, 0.25, 0.25]], "relaxed_in": "r²SCAN", "starting_structure": "a calculated one, made by putting other elements into a structure from the Materials Project or the Crystallography Open Database and relaxing it with the learned potential PET-OMat"}, "ground_state": {"method": "r²SCAN", "program": "dft", "energy_above_hull_meV_per_atom": 0}, "notes_on_the_results": {"notes": ["By their coarse meshes of k-points, the list's energies can be several meV off.", "Spins are parallel out to 2.72 Å, and opposed in all of the Co–Gd pairs at 2.97 Å and in all of the Gd–Ru pairs at 2.98 Å.", "This is the lowest state found from 21 collinear starts. The list's distances and energies, per Gd or Co or Ru atom, are from rougher runs with fewer k-points, on one structure close to the final one. With the two compared states relaxed and with the full k-points, this state lies 77 meV per Gd or Co or Ru atom below parallel spins. The list leaves out further states, from −1.9 up.", "The ground state leaves out spin–orbit coupling, which is strong on Ru, and can change or remove the moments, and with them the order and any gap."]}}